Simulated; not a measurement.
{"formula": "Ba2MgAl3Ge4", "space_group": "P-4m2", "property": "relaxed structure and formation energy", "method": {"name": "r²SCAN", "program": "dft", "known_error": "On alloys and other crystals with few anions or none in our tests, it missed measured formation enthalpies by 0.05 eV per atom and volumes by 1.5% on average. Its competing phases and elements may have used any of our builds. Put on one zero, their energies agreed within 0.13 meV per atom in nine of ten, but about one magnetic run in fifty ended in another state."}, "notes": ["A learned potential took the relaxation's first steps, and DFT finished it. No distortion of lower symmetry was looked for, except any that an order of spins or orbitals brings, so the crystal may be unstable against one.", "The hull is built from a list of measured and predicted phases of these elements, in the same method. Most of those were relaxed by a learned potential and then loosely by DFT, which in a few left the potential's cell as it was.", "The states at the Fermi level are averaged over about 0.1 eV.", "A label such as Al1 counts that element's sites, in the structure's order.", "The formation energy is relative to bcc Ba, hcp Mg, fcc Al and diamond Ge.", "Our list of phases has no other structure of this formula, so none was compared."], "structure": {"cell": {"a": 4.772, "c": 10.265}, "sites": [["Ba", "2g", 0, 0.5, 0.2611], ["Mg", "1a", 0, 0, 0], ["Al", "1b", 0.5, 0.5, 0], ["Al", "2g", 0, 0.5, 0.6129], ["Ge", "1c", 0.5, 0.5, 0.5], ["Ge", "1d", 0, 0, 0.5], ["Ge", "2g", 0, 0.5, 0.8674]], "relaxed_in": "r²SCAN", "before_relaxation": {"source": "a calculated one from the Alexandria database", "space_group": "P-4m2", "cell": {"a": 4.787, "c": 10.405}, "sites": [["Ba", "2g", 0, 0.5, 0.2598], ["Mg", "1a", 0, 0, 0], ["Al", "1b", 0.5, 0.5, 0], ["Al", "2g", 0, 0.5, 0.6137], ["Ge", "1c", 0.5, 0.5, 0.5], ["Ge", "1d", 0, 0, 0.5], ["Ge", "2g", 0, 0.5, 0.8673]]}}, "values": {"formation_energy_eV_per_atom": -0.437, "energy_above_hull_meV_per_atom": 73, "cohesive_energy_eV_per_atom": 3.64, "band_gap_eV": 0.0, "states_at_fermi_level_per_eV_per_atom": 0.27, "unenhanced_sommerfeld_coefficient_mJ_per_K2_per_mol_of_atoms": 0.65, "density_g_per_cm3": 4.76, "volume_Å3_per_atom": 23.38, "magnetic_order": "none", "dimensions_of_bonding": 3, "is_polar": false, "nearest_neighbours_Å": {"Al–Ge": 2.61, "Mg–Ge": 2.75, "Ba–Ge": 3.42}, "neighbours": {"Ba": "8 Ge (4 at 3.42 and 4 at 3.62 Å), 2 Mg at 3.59 Å and 7 Al (2 at 3.59 and 5 at 3.61 Å) [1 more Ge at 4.04 Å]", "Mg": "4 Ge at 2.75 Å, 4 Al at 3.37 Å and 4 Ba at 3.59 Å", "Al1": "4 Ge at 2.75 Å, 4 Mg at 3.37 Å and 4 Ba at 3.59 Å", "Al2": "5 Ge (1 at 2.61 and 4 at 2.65 Å) and 5 Ba at 3.61 Å", "Ge1 and Ge2": "4 Al at 2.65 Å, 4 Ge at 3.37 Å and 4 Ba at 3.42 Å", "Ge3": "3 Al (1 at 2.61 and 2 at 2.75 Å), 2 Mg at 2.75 Å and 4 Ba at 3.62 Å [1 more Ba at 4.04 Å]"}, "lowest_mixture_of_other_formulas": [{"formula": "BaAl2Ge2", "space_group": "Pnma", "share_of_atoms": 0.75, "formation_energy_eV_per_atom": -0.495, "structure_is_from": "the Materials Project"}, {"formula": "BaMg2Ge2", "space_group": "I4/mmm", "share_of_atoms": 0.25, "formation_energy_eV_per_atom": -0.556, "structure_is_from": "the Materials Project"}], "energy_above_that_mixture_meV_per_atom": 73}, "notes_on_the_results": {"notes": ["No moments survive from a start with parallel spins."]}, "run_times": {"relaxation_and_ground_state": ["The learned potential PET-MAD, first guess at the structure, which DFT may not use (10 atoms): 10 s on 4 vCPUs (AMD EPYC).", "r²SCAN single point, 4 runs (10 atoms): from 12 s (144 k-points, light settings) to 22 s (144 k-points, spin-polarised, light settings) on 4 vCPUs (AMD EPYC), summing to 76 s.", "r²SCAN relaxation (10 atoms, 192 k-points, 6 steps): 10 s on 16 vCPUs (AMD EPYC).", "r²SCAN single point with band energies (10 atoms, 192 k-points, bands at 121 k-points): 13 s on 16 vCPUs (AMD EPYC).", "Together these used 12 vCPU-minutes."]}}